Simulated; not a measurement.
{"formula": "CaLa3Co", "space_group": "Pm-3m", "property": "relaxed structure and formation energy", "method": {"name": "r²SCAN", "program": "dft", "known_error": "On magnetic metals in our tests, it missed measured formation enthalpies by 0.08 eV per atom and volumes by 2% on average. Its competing phases and elements may have used any of our builds. Put on one zero, their energies agreed within 0.13 meV per atom in nine of ten, but about one magnetic run in fifty ended in another state."}, "notes": ["A learned potential took the relaxation's first steps, and DFT finished it. No distortion of lower symmetry was looked for, except any that an order of spins or orbitals brings, so the crystal may be unstable against one.", "The hull is built from a list of measured and predicted phases of these elements, in the same method. Most of those were relaxed by a learned potential and then loosely by DFT, which in a few left the potential's cell as it was.", "In our tests the cohesive energies of 22 transition metals missed by 0.4 eV per atom on average, and a compound carries its elements' errors in proportion.", "The states at the Fermi level are averaged over about 0.1 eV.", "Our list of phases has no other structure of this formula, so none was compared.", "r²SCAN puts the magnetic metals Cr, Fe and Co too low in energy beside many of their compounds, so one that has been made can seem unstable, most of all where that element is among its competing phases. In our tests, the formation energies of CoSb, Co₂P, Zr₂Co, HfCo₂, FeGe, FeSi and Cr₃Si lay about 0.1 to 0.2 eV per atom above measured ones, but those of Pt's alloys with Cr or Fe (CrPt₃, FePt, FePt₃ and Fe₃Pt) lay about as far below.", "r²SCAN can give a metal moments that are too large, or that the real one lacks, and can choose the wrong order."], "structure": {"cell": {"a": 5.589}, "sites": [["Ca", "1a", 0, 0, 0], ["La", "3c", 0, 0.5, 0.5], ["Co", "1b", 0.5, 0.5, 0.5]], "relaxed_in": "r²SCAN", "before_relaxation": {"source": "a calculated one from the Alexandria database", "space_group": "Pm-3m", "cell": {"a": 5.562}, "sites": [["Ca", "1a", 0, 0, 0], ["La", "3c", 0, 0.5, 0.5], ["Co", "1b", 0.5, 0.5, 0.5]]}}, "values": {"formation_energy_eV_per_atom": 0.031, "energy_above_hull_meV_per_atom": 73, "cohesive_energy_eV_per_atom": 3.69, "band_gap_eV": 0.0, "states_at_fermi_level_per_eV_per_atom": 1.22, "unenhanced_sommerfeld_coefficient_mJ_per_K2_per_mol_of_atoms": 2.88, "density_g_per_cm3": 4.91, "volume_Å3_per_atom": 34.91, "magnetic_order": "antiferromagnetic", "kind_of_order_is_decided_in_this_method": true, "net_moment_μB_per_formula_unit": 0.0, "dimensions_of_bonding": 3, "is_polar": false, "nearest_neighbours_Å": {"La–Co": 2.79, "Ca–La": 3.95}, "neighbours": {"Ca": "12 La at 3.95 Å [cuboctahedron]", "La": "2 Co at 2.79 Å (180° apart), 4 Ca at 3.95 Å and 8 La at 3.95 Å", "Co": "6 La at 2.79 Å [octahedron]"}, "lowest_mixture_of_other_formulas": [{"formula": "La4Co", "space_group": "I4_1/amd", "share_of_atoms": 0.667, "formation_energy_eV_per_atom": -0.05, "structure_is_from": "Alexandria"}, {"formula": "Ca", "share_of_atoms": 0.2}, {"formula": "LaCo", "space_group": "P6_3/mmc", "share_of_atoms": 0.133, "formation_energy_eV_per_atom": -0.07, "structure_is_from": "our own calculations"}], "energy_above_that_mixture_meV_per_atom": 73}, "notes_on_the_results": {"notes": ["The formation energy is relative to fcc Ca, double hcp La and ferromagnetic fcc Co (lower in r²SCAN than its usual form)."]}, "run_times": {"relaxation_and_ground_state": ["The learned potential PET-OMat, first guess at the structure, which DFT may not use (5 atoms): 8 s on 4 vCPUs (AMD EPYC).", "r²SCAN single point, 12 runs: from 9 s (5 atoms, 256 k-points, light settings) to 36 s (10 atoms, 128 k-points, spin-polarised, light settings) on 4 vCPUs (AMD EPYC), summing to 3.5 min.", "r²SCAN relaxation, 4 runs (5 atoms, 256 k-points, spin-polarised, 4 steps): 18 to 28 s each on 4 vCPUs (AMD EPYC), summing to 88 s.", "r²SCAN relaxation (10 atoms, 5×5×5 k-mesh, spin-polarised, 4 steps): 14 s on 16 vCPUs (AMD EPYC).", "r²SCAN single point with band energies (10 atoms, 7×7×7 k-mesh, bands at 47 k-points, spin-polarised): 27 s on 16 vCPUs (AMD EPYC).", "Together these used 32 vCPU-minutes."]}}